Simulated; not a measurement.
{"formula": "SrNi5As3", "space_group": "Cmcm", "property": "pair of antisites", "of": {"defect": "As and Ni on each other's sites", "charge": 0}, "method": {"name": "r²SCAN supercell, relaxed in a fixed cell", "program": "dft", "known_error": "It wasn't checked against measurement; in our tests larger cells changed it by up to 0.52 eV, and may change it by more where the two atoms aren't neighbours or leave their sites."}, "notes": ["Two nearby atoms of unlike elements, from among As, Ni and Sr, were exchanged in a supercell of 90 atoms that repeats every 11.1 Å, and all atoms were relaxed in the fixed cell.", "An element's sites are numbered in the order in which the structure lists them."], "values": {"energy_to_exchange_two_nearby_atoms_eV": 2.6}, "structure": {"cell": {"a": 3.731, "b": 12.141, "c": 11.845}, "sites": [["Sr", "4c", 0, 0.1649, 0.25], ["Ni", "4a", 0, 0, 0], ["Ni", "8f", 0, 0.1927, 0.5669], ["Ni", "8f", 0, 0.4526, 0.1445], ["As", "4c", 0, 0.8874, 0.25], ["As", "8f", 0, 0.3786, 0.5401]], "relaxed_in": "r²SCAN", "starting_structure": "a calculated one from the Materials Project"}, "ground_state": {"method": "r²SCAN", "program": "dft", "energy_above_hull_meV_per_atom": 0, "magnetic_order": "none"}, "notes_on_the_results": {"notes": ["The cheapest pair that stays exchanged is As1–Ni2 (2.38 Å), whose exchange takes 2.60 eV.", "The mean distance to the atoms that were nearest to each site goes from 2.38 to 2.43 Å with Ni on As1's site (1 As and 5 Ni, which end at 2.11 to 2.77 Å) and from 2.39 to 2.68 Å with As on Ni2's site (2 Ni and 3 As, which end at 2.11 to 3.04 Å). Those atoms are each site's nearest before the swap, and needn't be so afterwards. The distances that shorten by 0.4 Å or more, to under 3.6 Å, are 2 As–Ni from 2.73 to 2.32 Å, 1 Ni–Ni from 3.26 to 2.47 Å, 2 As–Ni from 3.91 to 3.41 Å and 4 As–Ni from 4.24 to 3.59 Å. In all, 1 As and 1 Ni move by 0.8 to 1.1 Å.", "A learned potential (PET-OMat) gave DFT its first guesses, and found no other low minimum by pushing the atoms around this pair, leaving aside any in which it goes back. Also relaxed: As2–Ni2 (2.28 Å), 0.45 eV higher; As2–Ni2 (2.42 Å), 0.51 eV higher; As2–Ni3 (2.39 Å), 0.64 eV higher; As2–Ni3 (2.36 Å), 0.95 eV higher; As2–Ni1 (2.42 Å), 1.02 eV higher; As1–Ni3 (5.39 Å), 2.04 eV higher; As1–Ni3 (5.43 Å), 2.08 eV higher; As1–Ni3 (5.79 Å), 2.10 eV higher. Part of that comparison is only on the relaxation's coarser k-points. Ni2–Sr (3.34 Å), Ni1–Sr (3.57 Å), As1–Ni3 (2.38 Å), Ni3–Sr (3.42 Å) and As2–Sr (3.15 Å) don't count, since on relaxing one of the two atoms goes back to its own site. But the exchange of Ni2–Sr (3.34 Å) then leaves another defect, with an atom of Ni 1.3 Å from the nearest Ni site. That takes only about 2.2 eV, on the relaxation's k-points and with no further check, so the crystal may disorder more easily than its swap suggests. Further pairs were relaxed only with that potential, which puts As1–Ni1 (3.26 Å), As1–Sr (3.28 Å), As1–Sr (3.37 Å) and 5 more higher, though it can misrank them."]}, "run_times": {"this_property": ["The learned potential PET-OMat, relaxations of a supercell with an antisite pair, 2 runs (90 atoms): 58 s (6 defect positions) and 81 s (16 defect positions) on 16 vCPUs.", "r²SCAN relaxation in a fixed cell, 15 runs (90 atoms, 16 k-points): from 1.7 min (5 steps) to 9.4 min (14 steps) on 16 vCPUs, summing to 65 min.", "r²SCAN relaxation in a fixed cell, 4 runs (90 atoms, 16 k-points): from 7 s (5 steps) to 17 s (23 steps) on one H100 GPU, summing to 49 s.", "r²SCAN single point, 9 runs (90 atoms): from 8 s (16 k-points, spin-polarised) to 14 s (128 k-points) on one H100 GPU, summing to 98 s.", "r²SCAN single point, 17 runs: from 18 s (18 atoms, 640 k-points) to 31 min (90 atoms, 128 k-points, spin-polarised) on 16 vCPUs, summing to 1.7 h.", "r²SCAN single point (18 atoms, 80 k-points): 17 s on 4 vCPUs (AMD EPYC 9R45).", "r²SCAN single point, 2 runs (90 atoms, 128 k-points, spin-polarised): 13 to 32 min each on 32 vCPUs.", "Together these used 69 vCPU-hours and 2.5 min of an H100.", "Its runs, timed or not, include those on the perfect crystal."]}}